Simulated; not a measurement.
{"formula": "La6AuSe5", "space_group": "C2/m", "property": "Mössbauer parameters", "of": {"nucleus": "197Au"}, "method": {"name": "r²SCAN+rVV10", "program": "dft", "known_error": "In our tests on ten salts, and no alloy, its splittings missed the measured ones by 0.4 mm/s on average, and by as much where they were small."}, "notes": ["The parameters are for atoms at rest. They are calculated with harder PAW data than usual. Velocities are for the γ ray of 77.3 keV.", "Spin–orbit coupling is left out, which can move the gradients at and beside Au. In our tests it moved some heavy elements' by next to nothing, and Bi's in Bi₂Se₃ by over half.", "The line was fitted to shifts from −1.47 to +2.45 mm/s, so one outside that range may be further off."], "caution": "Some of these results are doubtful; see the notes after them.", "structure": {"cell": {"a": 7.486, "b": 12.955, "c": 7.478, "beta": 109.49}, "sites": [["La", "4i", 0.2501, 0, 0.7496], ["La", "8j", 0.2504, 0.3331, 0.7507], ["Au", "2a", 0, 0, 0], ["Se", "2d", 0, 0.5, 0.5], ["Se", "4g", 0, 0.334, 0], ["Se", "4h", 0, 0.1682, 0.5]], "relaxed_in": "r²SCAN+rVV10", "starting_structure": "a calculated one from the Alexandria database"}, "values": {"sites": {"Au": {"isomer_shift_mm_per_s": null, "quadrupole_splitting_mm_per_s": null}}}, "ground_state": {"method": "r²SCAN+rVV10", "program": "dft", "energy_above_hull_meV_per_atom": 8, "magnetic_order": "none"}, "notes_on_the_results": {"notes": ["At Au the isomer shift comes out as +8.54 mm/s.", "At Au the quadrupole splitting comes out as 0.30 mm/s in size. That isn't given as a value, since a coarser mesh of k-points changes it by 0.14 mm/s.", "The isomer shift is against a source in Pt, from the density at the nucleus by a straight line that is fitted to the measured shifts of 12 sites. It misses those by nearly a fifth of their range, so the shift isn't given as a value."]}, "run_times": {"this_property": ["r²SCAN+rVV10 single point with electric field gradients, 2 runs (12 atoms, 800 eV cutoff): 60 s (288 k-points) and 95 s (576 k-points) on 16 vCPUs (AMD EPYC)."]}}